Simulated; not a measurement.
{"formula": "Ag4Zn3Al", "space_group": "I4/mmm", "property": "electric field gradients and quadrupole couplings", "method": {"name": "r²SCAN", "program": "dft", "known_error": "In our tests on 74 crystals, 83 quadrupole couplings of various elements lay typically 10% from the measured ones, and within 25% four times in five, though small ones can be far off."}, "caution": "Some of these results are doubtful; see the notes after them.", "structure": {"cell": {"a": 4.136, "c": 14.661}, "sites": [["Ag", "8g", 0, 0.5, 0.1253], ["Zn", "2a", 0, 0, 0], ["Zn", "4e", 0, 0, 0.2497], ["Al", "2b", 0, 0, 0.5]], "relaxed_in": "r²SCAN", "starting_structure": "a calculated one from the Alexandria database"}, "values": {"sites": null}, "ground_state": {"method": "r²SCAN", "program": "dft", "energy_above_hull_meV_per_atom": 29, "magnetic_order": "none"}, "notes_on_the_results": {"notes": ["The gradients are for atoms at rest. Vzz is the tensor's principal value of largest size, in 10²¹ V/m², and η its asymmetry. C_Q is the size of eQVzz/h, for ²⁷Al, which has spin 5/2 and Q = +146.6 mb (Stone, IAEA, INDC(NDS)-0833, 2021). A site's number counts its element's sites in the structure's order. None is given as a value, since a gradient at Al didn't settle.", "The gradient at Al didn't settle, since its Vzz of about −0.06 changes by 0.04 on a coarser mesh of k-points.", "Vzz at other sites: Ag +2.57, Zn1 +0.10, Zn2 +0.48. Vzz at Zn1 is unsure, since it changes much with the k-points.", "At another element's site that isn't called unsure, a coarser mesh of k-points may change the gradient by up to a quarter, or by 0.04 × 10²¹ V/m² where it is small.", "The remaining notes are on the crystal's structure and ground state.", "The crystal's relaxation moved far from the starting structure.", "The crystal's relaxation began in space group Immm with 8 atoms in the primitive cell, and ended within 0.03 Å of the higher symmetry of space group I4/mmm."]}, "run_times": {"this_property": ["r²SCAN single point with electric field gradients, 2 runs (8 atoms): 26 s (1,728 k-points) and 27 s (3,087 k-points) on 16 vCPUs (Intel Xeon)."]}}